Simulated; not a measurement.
{"formula": "Mg2SiTe4", "space_group": "I-42m", "property": "effective masses", "method": {"name": "r²SCAN+rVV10 without spin–orbit coupling or phonons, as the bare bands' conductivity masses, averaged over each edge's carriers at 300 K", "program": "The DFT code and BoltzTraP2 26.3.1", "known_error": "In our tests against HSE06 with spin–orbit coupling, r²SCAN's mean masses were 8% off for the electrons of 12 semiconductors and 13% off for the holes of nine, which were mostly too light."}, "notes": ["A carrier's mass is the harmonic mean over directions.", "The distance to the next band is the least at one k-point, among the states within 0.1 eV of the edge.", "Spin–orbit coupling on its heavy atoms can change the masses markedly.", "Coordinates of k are in the reciprocal axes of the conventional cell.", "The remaining notes are on the crystal's structure and ground state.", "The gap in r²SCAN+rVV10 is typically 20 to 30% too narrow, by our tests."], "caution": "The crystal's structure or ground state is in some doubt; see the notes after the results.", "values": {"electron_mass_mₑ": 0.67, "electron_masses_by_direction_mₑ": {"in the ab plane": 0.75, "along c": 0.55}, "electron_density_of_states_mass_mₑ": 0.65, "effective_density_of_conduction_states_at_300_K_per_cm3": 1.3e+19, "conduction_bottom_at": "zone-boundary point k = (0, 0, 1)", "distance_to_the_next_conduction_band_eV": 1.13, "hole_mass_mₑ": 1.2, "hole_masses_by_direction_mₑ": {"in the ab plane": 1.1, "along c": 1.8}, "hole_density_of_states_mass_mₑ": 3.5, "effective_density_of_valence_states_at_300_K_per_cm3": 1.7e+20, "valence_top_at": "near k = (0.52, 0, 0)", "distance_to_the_next_valence_band_eV": 0.39}, "structure": {"cell": {"a": 6.586, "c": 10.943}, "sites": [["Mg", "4d", 0, 0.5, 0.25], ["Si", "2a", 0, 0, 0], ["Te", "8i", 0.2377, 0.2377, 0.1096]], "relaxed_in": "r²SCAN+rVV10", "starting_structure": "a calculated one from the Alexandria database"}, "ground_state": {"method": "r²SCAN+rVV10", "program": "dft", "energy_above_hull_meV_per_atom": 42, "magnetic_order": "none"}, "notes_on_the_results": {"notes": ["The remaining notes are on the crystal's structure and ground state.", "Another structure of this formula, one built by analogy with a form of Mg₂SiSe₄, in space group Pnma, lies 32 meV per atom below the crystal."]}, "run_times": {"this_property": ["r²SCAN+rVV10 single point with band energies, 2 runs (7 atoms, 75 k-points): 11 s (bands at 1 k-point) and 20 s (bands at 30 k-points) on 4 vCPUs (Intel Xeon).", "r²SCAN+rVV10 single point with band energies, 4 runs (7 atoms, 75 k-points): from 19 s (bands at 253 k-points) to 33 s (bands at 320 k-points) on 16 vCPUs (Intel Xeon), summing to 1.7 min.", "BoltzTraP2, band interpolation and Boltzmann transport (7 atoms, 4 bands, 433 irreducible k-points): 6 s on 4 vCPUs (AMD EPYC).", "Together these used 29 vCPU-minutes."]}}